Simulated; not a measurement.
{"formula": "Na2ScInS4", "space_group": "P2/m", "property": "effective masses", "method": {"name": "r²SCAN without spin–orbit coupling or phonons, as the bare bands' conductivity masses, averaged over each edge's carriers at 300 K", "program": "The DFT code and BoltzTraP2 26.3.1", "known_error": "In our tests against HSE06 with spin–orbit coupling, r²SCAN's mean masses were 8% off for the electrons of 12 semiconductors and 13% off for the holes of nine, which were mostly too light."}, "notes": ["A carrier's mass is the harmonic mean over directions.", "The distance to the next band is the least at one k-point, among the states within 0.1 eV of the edge.", "Coordinates of k are in the reciprocal axes of the conventional cell.", "The remaining notes are on the crystal's structure and ground state.", "The gap in r²SCAN is typically 20 to 30% too narrow, by our tests."], "values": {"electron_mass_mₑ": 0.48, "electron_masses_by_direction_mₑ": {"along a": 0.25, "along b": 0.5, "normal to the ab plane": 3.2}, "electron_density_of_states_mass_mₑ": 0.68, "effective_density_of_conduction_states_at_300_K_per_cm3": 1.4e+19, "conduction_bottom_at": "zone-boundary point k = (0.5, 0.5, −0.5)", "distance_to_the_next_conduction_band_eV": 1.06, "hole_mass_mₑ": 1.0, "hole_masses_by_direction_mₑ": {"along b": 0.4, "at 6° from a": 3.4, "at 6° from the normal to the ab plane": 5.7}, "hole_density_of_states_mass_mₑ": 3.7, "effective_density_of_valence_states_at_300_K_per_cm3": 1.8e+20, "valence_top_at": "zone-boundary point k = (0.5, 0, 0)", "distance_to_the_next_valence_band_eV": 0.0}, "structure": {"cell": {"a": 6.59, "b": 3.785, "c": 6.973, "beta": 108.65}, "sites": [["Na", "1a", 0, 0, 0], ["Na", "1e", 0.5, 0.5, 0], ["Sc", "1f", 0, 0.5, 0.5], ["In", "1g", 0.5, 0, 0.5], ["S", "2m", 0.2337, 0, 0.7195], ["S", "2n", 0.2586, 0.5, 0.2809]], "relaxed_in": "r²SCAN", "starting_structure": "a calculated one from the Alexandria database"}, "ground_state": {"method": "r²SCAN", "program": "dft", "energy_above_hull_meV_per_atom": 18, "magnetic_order": "none"}, "run_times": {"this_property": ["r²SCAN single point with band energies (8 atoms, 54 k-points, bands at 98 k-points): 16 s on 4 vCPUs (Intel Xeon).", "r²SCAN single point with band energies, 4 runs (8 atoms, 54 k-points): from 8 s (bands at 289 k-points) to 13 s (bands at 320 k-points) on 16 vCPUs (Intel Xeon), summing to 38 s.", "BoltzTraP2, band interpolation and Boltzmann transport (8 atoms, 6 bands, 603 irreducible k-points): 5 s on 4 vCPUs (AMD EPYC).", "Together these used 12 vCPU-minutes."]}}